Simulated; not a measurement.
{"formula": "Ga3AlAs4", "space_group": "P-43m", "property": "a dopant's or impurity's charge states, levels and formation energy", "of": {"defect": "Gd on Al's site"}, "series": ["Guests on Al's site in Ga3AlAs4 (P-43m)", "Gd on Al's site in different crystals"], "results": {"r²SCAN": {"method": {"name": "r²SCAN supercell at one k-point, searched from several starting structures in PBEsol, corrected for its size, and set against HSE06's band edges, with the energies of the states that are stable or nearly so from a larger supercell of 96 atoms at four k-points, with the 4f electrons of Gd held in the core, as many as Gd³⁺ has", "program": "VASP 6.6.1 for the supercells and the alignment of the band edges, and our DFT code for the host's permittivities, gap in HSE06 and competing phases, with our own scripts for the search, the relaxations and the size correction", "known_error": "As it's run here, against 16 measured levels of s and p elements on a site (12 in Si or Ge), this method was 0.09 eV off on average, or 7% of the gap (34% at worst), where guessing mid-gap is 31% off. That passed our mark. It gave no value for 2 more. The tests of the method as it's run here weren't blind: the calculation, and our rules for which values count, were refined after results on those cases had been seen, though nothing was fitted to them. Any level at which the 4f shell of Gd gains or loses an electron is missing, and so is any charge that needs one. Formation energies were checked only for 8 interstitial 3d metals in Si, and were 0.43 eV (16%) from measured ones on average, and mostly too low.", "formation_energies": "They are VASP's, all raised by 0.04 eV, which is our DFT code's difference from it on single points at a charge of 0, each with its own elements. That is because VASP's PAW files here are lighter."}, "values": {"host_band_gap_in_HSE06_eV": 1.67, "stable_charges": [0], "transition_levels": [], "formation_energy_with_fermi_level_at_valence_band_top_eV": {"+1": 2.79, "0": 2.45, "-1": 4.84}, "formation_energy_with_fermi_level_in_mid_gap_eV": 2.45, "growth_for_these_energies": {"favours_the_defect": "most", "chemical_potentials_from_elements_at_0_K_eV": {"Gd": -3.61, "Al": -1.25}, "in_equilibrium_with": ["solid AlAs from the Materials Project", "solid GdAs from the Materials Project"]}}, "bader_charges": {"method": "Bader's partition of r²SCAN's density in our DFT code, on VASP's structures and spins, in units of e. They are usually much smaller than formal charges.", "by_the_cell's_charge": {"0": {"guest": 1.66, "atom_that_it_replaces": 2.1, "nearest_neighbours": [{"element": "As", "count": 4, "mean_charge": -1.01, "in_the_perfect_crystal": -1.1}]}}}, "second_code": {"method": "Our DFT code repeated the stable states in r²SCAN as single points on VASP's structures and spins, with its own PAW files and its own energies of the elements. It then searched each for a lower electronic state, with the spin free and the atoms held. The structures, the band edges, any change in a larger supercell and any hydrogen-like estimate are taken from the first calculation, so those aren't checked.", "formation_energy_from_the_elements_in_mid_gap": {"VASP_eV": 0.06, "dft_eV": 0.1}, "search_by_charge": {"0": "It found no state more than 0.05 eV lower."}}}, "HSE06": {"method": {"name": "HSE06 supercell at one k-point, with the atoms relaxed from where r²SCAN left them after a search in PBEsol, and corrected for its size, with r²SCAN's changes of energy in a larger supercell of 96 atoms at four k-points, with the 4f electrons of Gd held in the core, as many as Gd³⁺ has", "program": "Our DFT code, after the semilocal runs in VASP 6.6.1, with our own scripts for the search, the relaxations and the size correction", "known_error": "As it's run here, against 18 measured levels of s and p elements on a site (13 in Si or Ge), this method was 0.08 eV off on average, or 9% of the gap (36% at worst), and mostly too high, where guessing mid-gap is 32% off. That passed our mark. The tests of the method as it's run here weren't blind: the calculation, and our rules for which values count, were refined after results on those cases had been seen, though nothing was fitted to them. Any level at which the 4f shell of Gd gains or loses an electron is missing, and so is any charge that needs one."}, "values": {"host_band_gap_eV": 1.67, "stable_charges": [0], "transition_levels": []}}, "DD-RSH-CAM": {"method": {"name": "DD-RSH-CAM supercell at one k-point, with the atoms relaxed from where r²SCAN left them after a search in PBEsol, and corrected for its size, with r²SCAN's changes of energy in a larger supercell of 96 atoms at four k-points, with the 4f electrons of Gd held in the core, as many as Gd³⁺ has", "program": "Our DFT code, after the semilocal runs in VASP 6.6.1, with our own scripts for the search, the relaxations and the size correction", "known_error": "As it's run here, against 16 measured levels of s and p elements on a site (13 in Si or Ge), this method was 0.10 eV off on average, or 10% of the gap (42% at worst), and mostly too high, where guessing mid-gap is 31% off. That passed our mark. It gave no value for 2 more. The tests of the method as it's run here weren't blind: the calculation, and our rules for which values count, were refined after results on those cases had been seen, though nothing was fitted to them. Any level at which the 4f shell of Gd gains or loses an electron is missing, and so is any charge that needs one."}, "values": {"host_band_gap_eV": 1.89, "stable_charges": [0], "transition_levels": []}}}, "agreement": "The functionals r²SCAN, HSE06 and DD-RSH-CAM agree that this defect stays neutral, with no donor or acceptor level. These results aren't independent: the hybrids start from r²SCAN's structures and spins, or from each other's, and try no other charge, and r²SCAN takes HSE06's band edges.", "formation_energy_from_the_elements_in_mid_gap": {"about": "The guest comes from its element at 0 K, and any atom that it replaces returns to its own, so no compound limits their chemical potentials. The Fermi level is in the middle of HSE06's gap, and each method has its own lowest charge there. The elements have r²SCAN's structures and magnetic orders in each method, but for weak moments and moves worth under 0.05 eV, and any change that r²SCAN found in a larger supercell is added in each. Unless it's noted otherwise, the r²SCAN and rev-vdW-DF2 values are VASP's, shifted by our DFT code's difference from it on single points in r²SCAN. The HSE06 value comes from the same code and supercells as its levels, with no dispersion forces. The rev-vdW-DF2 value comes from single points in VASP on r²SCAN's structures and spins, at each charge within 0.5 eV of the lowest in r²SCAN. HSE06's and rev-vdW-DF2's formation energies haven't been checked against measurements. The 4f electrons of Gd are held in the core, in the metal too, which may move all these values alike by some tenths of an eV.", "r²SCAN": {"program": "VASP, shifted towards our DFT code", "charge": 0, "energy_eV": 0.1}, "HSE06": {"program": "our DFT code", "charge": 0, "energy_eV": 0.18, "by_charge_with_fermi_level_at_valence_band_top_eV": {"0": 0.18}}, "rev-vdW-DF2": {"program": "VASP, shifted towards our DFT code", "charge": 0, "energy_eV": 0.51}, "agreement": {"on_the_sign": "too near zero to tell", "spread_eV": 0.41, "spread_as_percent_of_the_mean_size": 156}}, "explaining_quantities": {"about": "These are for the first supercell, and the charges that came out stable, except those whose energy is only an estimate. Each functional relaxes from the last one's structure, and stops once it's predicted to gain under 8 meV more (16 in r²SCAN, after its first step), so distances may be a few hundredths of an Å off its own minimum, or still the last one's. One k-point can split bonds that should be equal, by as much as 6% for a soft centre in a narrow gap, and so a splitting of that size doesn't show a real distortion. A guest's move off its site may be false too. Orbitals are Kohn–Sham ones at the supercell's one k-point, which misses the band edges, and count from that functional's own valence-band top with no correction for the cell's charge, so they aren't transition levels. The nearest atoms needn't all be bonded.", "host_band_edges_on_r²SCAN's_structure_with_the_mean_potentials_aligned": {"r²SCAN": {"valence_band_top_eV": 0.0, "conduction_band_bottom_eV": 1.28}, "HSE06": {"valence_band_top_eV": -0.18, "conduction_band_bottom_eV": 1.49}}, "host_static_permittivity_in_r²SCAN_principal_values": [12.6, 12.6, 12.6], "r²SCAN": {"moments_and_shares": "within VASP's atomic spheres", "nearest_atoms_of_the_replaced_atom_Å": {"As": [2.45, 2.45, 2.45, 2.45]}, "by_charge": {"0": {"no_atom_moved_in_this_functional": true, "nearest_atoms_Å": {"As": [2.72, 2.72, 2.73, 2.73]}, "guest_off_its_site_Å": 0.05, "largest_move_of_a_host_atom_Å": 0.3, "the_cell's_moment_μB": 0, "highest_filled_orbital": {"eV": -0.49, "percent_on_the_guest": 16}, "lowest_empty_orbital": {"eV": 1.85, "percent_on_the_guest": 19}}}}, "HSE06": {"moments_and_shares": "Hirshfeld's and Voronoi's, in our DFT code", "nearest_atoms_of_the_replaced_atom_Å": {"As": [2.45, 2.45, 2.45, 2.45]}, "by_charge": {"0": {"nearest_atoms_Å": {"As": [2.75, 2.75, 2.75, 2.75]}, "guest_off_its_site_Å": 0.05, "largest_move_of_a_host_atom_Å": 0.32, "the_cell's_moment_μB": 0, "highest_filled_orbital": {"eV": -0.54, "percent_on_the_guest": 7}, "lowest_empty_orbital": {"eV": 2.21, "percent_on_the_guest": 8}}}}, "DD-RSH-CAM": {"moments_and_shares": "Hirshfeld's and Voronoi's, in our DFT code", "nearest_atoms_of_the_replaced_atom_Å": {"As": [2.45, 2.45, 2.45, 2.45]}, "by_charge": {"0": {"nearest_atoms_Å": {"As": [2.73, 2.74, 2.74, 2.74]}, "guest_off_its_site_Å": 0.05, "largest_move_of_a_host_atom_Å": 0.32, "the_cell's_moment_μB": 0, "highest_filled_orbital": {"eV": -0.53, "percent_on_the_guest": 7}, "lowest_empty_orbital": {"eV": 2.26, "percent_on_the_guest": 8}}}}}, "structure": {"host": {"relaxed_in": "r²SCAN", "relaxed_by": "our DFT code", "cell": {"a": 5.671}, "sites": [["Ga", "3c", 0, 0.5, 0.5], ["Al", "1a", 0, 0, 0], ["As", "4e", 0.2498, 0.2498, 0.2498]], "starting_structure": "an ordered model of a disordered alloy, made by putting other elements into a structure from the Materials Project or the Crystallography Open Database and relaxing it with the learned potential PET-OMat"}, "defect_in_r²SCAN": {"supercell_vectors_Å": [[-5.671, -5.671, 5.671], [-5.671, 5.671, 5.671], [-5.671, 0.0, -11.342]], "the_16_nearest_atoms_from_the_guest_by_charge_Å": {"0": [["As", 1.59, 1.54, 1.58], ["As", -1.57, 1.53, -1.6], ["As", 1.53, -1.63, -1.56], ["As", -1.54, -1.64, 1.53], ["Ga", -2.87, -0.08, 2.84], ["Ga", 0.01, 2.85, 2.88], ["Ga", -2.89, 2.84, -0.03], ["Ga", 2.9, 2.84, -0.01], ["Ga", 2.88, -0.08, -2.87], ["Ga", 0.0, 2.85, -2.91], ["Ga", 2.89, -0.05, 2.88], ["Ga", -2.88, -0.05, -2.91], ["Ga", 0.0, -2.95, 2.88], ["Ga", 2.88, -2.95, -0.03], ["Ga", -2.88, -2.96, -0.01], ["Ga", 0.0, -2.95, -2.91]]}}}, "notes": {"on all the methods": ["Charges from +2 to −4 were calculated, in a supercell of 48 atoms whose images lie 9.8 Å apart. There, at one mean-value k-point, away from Γ, VASP relaxed 49 defect structures with PBEsol, and then, with r²SCAN, the best at each charge that the defect held. A relaxation stops, often at its first step in the second functional, once it is predicted to gain under 4 meV more in the first or 8 meV in the second (16 after its first step), and that gain is counted. One that runs out of steps may have up to 50 meV left. The size correction (after Kumagai and Oba) uses a static permittivity of 12.6. Of the structures in PBEsol, 16 began from random distortions, at charges of +1 and 0. Where PBEsol left other forms near the best there, the lowest few were relaxed in r²SCAN too. Last, five in PBEsol began from the best structure of a nearby charge. That stage found no clearly lower state that is counted. Since the first supercell's size can decide between close structures, one more of them, at a charge of 0, was relaxed in r²SCAN in a larger one too. No clearly lower state came of that.", "The 4f electrons of Gd are held in the core, so any band edge, level or trapping that they would bring is left out.", "An electron that might trap itself beside it wasn't sought.", "Only the nearest neighbours are listed, so longer bonds may be left out.", "Every value leaves out spin–orbit coupling, which in r²SCAN narrows the host's gap by 0.10 eV (8%).", "The host was relaxed with its symmetry kept. On a coarser k-mesh that both codes took, VASP's gap with the supercell's PAW files differs from our DFT code's in HSE06 by −0.017 eV (−1.0%), and in DD-RSH-CAM by −0.084 eV (−4.5%). The conduction-band bottom is set by our DFT code's gap, so depths below it from VASP's cells would change by as much against VASP's own.", "DD-RSH-CAM's share of exact exchange comes from the electronic permittivity in r²SCAN, and wasn't made self-consistent. Fitted to the screening in the random-phase approximation on r²SCAN's bands, its inverse range is 1.20 Å⁻¹.", "The search can still miss a lower structure. In 91 settled defects of a random sample, twelve further random starting structures at each charge that they held lowered the least energy at some Fermi level by over 0.1 eV in 11, in r²SCAN's first supercell. The median of those falls was 0.4 eV (17% of the gap), and the largest 1.9 eV. Counting unstable charges too, 27 of 424 states fell by over 0.1 eV. This record's values include no such further random structures.", "To scale any error here, 0.1 eV is 6% of this crystal's gap in HSE06. The tests and other runs of ours that the methods' notes cite mostly used earlier builds of the programs."], "on r²SCAN": ["Aligned by the mean electrostatic potential, HSE06's valence-band top lies 0.18 eV below r²SCAN's, and its conduction-band bottom 0.21 eV above r²SCAN's, whose gap is 1.28 eV with the supercell's settings. Unless it is said below, a deep level stays put while those edges move, so its depth changes by that edge's shift.", "With r²SCAN, VASP also relaxed the states that are stable or nearly so in a larger supercell, of 96 atoms whose images lie 13.9 Å apart, and corrected them likewise. That changed their energies by −0.02 eV at 0. In that cell they and the perfect crystal were last relaxed with four k-points in place of one, which by itself changed their energies by up to 0.07 eV. The results include those changes, while the structures are the first cell's. Any other charge takes the change of the nearest one that was repeated. Counting from the valence-band top, the first cell alone gave no level in the gap.", "The defect is neutral at every Fermi level, with no level in the gap. No positive state was found to be stable in the gap (though the crossing (+1/0) lies only 0.33 eV inside the valence band).", "At a charge of 0, it has 4 As at 2.72 Å, where Al had 4 As at 2.45 Å.", "These energies put the crystal 3 meV per atom above its competing phases of other formulas, which is within the functional's error, so it is taken as level with them, which narrows the chemical potentials' range or fixes them.", "These numbers aren't settled, and are only for information. With the Fermi level at the valence-band top, the formation energy came out at 9.88 eV at a charge of −3 and 12.97 eV at −4.", "With the Fermi level at the valence-band top, the formation energy is 3.51 eV at a charge of +2 and 7.32 eV at −2. By these runs those charges are never stable, and in a larger cell the defect may not keep them.", "The chemical potentials rest on energies at 0 K in r²SCAN, by our DFT code, of the elements, the host and any competing phases, each relaxed within its symmetry and searched for lower magnetic states in small cells. Those phases were picked from lists of known and predicted crystals by earlier calculations and learned potentials' estimates, so one may have been missed. Unmeasured cells that seem to be only the host with a little of the guest weren't counted.", "The formation energy depends only on the difference between the two chemical potentials, and other pairs may give the same.", "In our DFT code's runs too the 4f electrons of Gd were held in the core, which can put a potential that is counted from the metal some tenths of an eV off."], "on HSE06": ["Our DFT code then relaxed the perfect cell and seven of the defect's structures in HSE06, on the same lattice. The perfect cell's atoms hardly moved. The valence-band top and the gap of 1.67 eV are HSE06's by our DFT code for the crystal's own cell, whose atoms were relaxed likewise, but on a k-mesh and with its symmetry kept. That hardly changed the gap.", "At each structure's end our DFT code searched for a lower electronic state, with the net spin free. The atoms were held in that search, so it can miss a state that is lower only once they have moved. At a charge of −2 it found a state 0.05 eV lower, with a net moment of 0.0 μB, which isn't counted, since a carrier is in a band or a wide orbital there, which gains too much by exchange with itself in so small a cell.", "With r²SCAN, VASP also relaxed the states that are stable or nearly so in a larger supercell, of 96 atoms whose images lie 13.9 Å apart, and corrected them likewise. That changed their energies by −0.02 eV at 0. In that cell they and the perfect crystal were last relaxed with four k-points in place of one, which by itself changed their energies by up to 0.07 eV. HSE06 wasn't run in that cell, and its energies at those charges are given the same changes. Any other charge takes the change of the nearest one that was repeated.", "The defect is neutral at every Fermi level, with no level found in the gap. No positive state was found to be stable in the gap (though the crossing (+1/0) lies only 0.37 eV inside the valence band). No negative state was found to be stable in the gap.", "Counting from the valence-band top, the study from r²SCAN's energies, in the same gap, has no level in the gap.", "At a charge of 0, it has 4 As at 2.75 Å, where Al had 4 As at 2.45 Å.", "The defect's own relaxation in HSE06 gained 0.01 eV at +2, 0.04 eV at +1, 0.00 eV at 0, 0.01 eV at −1, 0.01 eV at −2, 0.01 eV at −3 and 0.01 eV at −4."], "on DD-RSH-CAM": ["Our DFT code then relaxed the perfect cell and seven of the defect's structures in DD-RSH-CAM, on the same lattice. The perfect cell's atoms moved by up to 0.01 Å, which gained 0.01 eV, and the defect's structures were given the same moves beforehand. The valence-band top and the gap of 1.89 eV are DD-RSH-CAM's by our DFT code for the crystal's own cell, whose atoms were relaxed likewise, but on a k-mesh and with its symmetry kept. That widened the gap by 0.01 eV. DD-RSH-CAM's share of exact exchange falls from 100% at short range to 9% at long range, which is the inverse of the crystal's electronic permittivity, and is half way between at 0.4 Å.", "At each structure's end our DFT code searched for a lower electronic state, with the net spin free. The atoms were held in that search, so it can miss a state that is lower only once they have moved. At a charge of −2 the state that counts is that search's, with no net spin, and lies 0.14 eV below the state with two unpaired electrons from which the search began, which is part of its gain on relaxing.", "With r²SCAN, VASP also relaxed the states that are stable or nearly so in a larger supercell, of 96 atoms whose images lie 13.9 Å apart, and corrected them likewise. That changed their energies by −0.02 eV at 0. In that cell they and the perfect crystal were last relaxed with four k-points in place of one, which by itself changed their energies by up to 0.07 eV. DD-RSH-CAM wasn't run in that cell, and its energies at those charges are given the same changes. Any other charge takes the change of the nearest one that was repeated.", "The defect is neutral at every Fermi level, with no level found in the gap. No positive state was found to be stable in the gap (though the crossing (+1/0) lies only 0.31 eV inside the valence band). No negative state was found to be stable in the gap.", "Counting from the valence-band top, the study from r²SCAN's energies, in HSE06's gap of 1.7 eV, has no level in the gap.", "At a charge of 0, it has 4 As at 2.74 Å, where Al had 4 As at 2.45 Å.", "At a charge of +2 it can rearrange, but the best such structure that was found misses being stable by 0.69 eV where it comes nearest: it has 4 As at 2.75 to 2.83 Å, where Al had 4 As at 2.45 Å, and lies 0.7 Å off the site.", "The defect's own relaxation in DD-RSH-CAM gained 0.01 eV at +2, 0.01 eV at +1, 0.01 eV at 0, 0.03 eV at −1, 0.17 eV at −2, 0.03 eV at −3 and 0.03 eV at −4."]}, "run_times": ["HSE06 single point, with a search for lower states, in our DFT code (48 atoms): 230 s on 8 vCPUs (Intel Xeon).", "HSE06 relaxation, with a search for lower states, in our DFT code, 8 runs (48 atoms): 276 to 2,093 s each on 8 vCPUs (AMD EPYC, Intel Xeon).", "HSE06 band edges of the host in our DFT code, 2 runs (8 atoms): 16 s each on 16 vCPUs (AMD EPYC, Intel Xeon).", "HSE06 relaxation of the host's own cell in our DFT code (8 atoms): 14 s on 8 vCPUs (AMD EPYC).", "DD-RSH-CAM single point, with a search for lower states, in our DFT code (48 atoms): 284 s on 8 vCPUs (AMD EPYC).", "DD-RSH-CAM relaxation, with a search for lower states, in our DFT code, 8 runs (48 atoms): 234 to 1,766 s each on 8 vCPUs (AMD EPYC, Intel Xeon).", "DD-RSH-CAM band edges of the host in our DFT code, 2 runs (8 atoms): 26 to 37 s each on 16 vCPUs (Intel Xeon).", "DD-RSH-CAM relaxation of the host's own cell in our DFT code (8 atoms): 29 s on 8 vCPUs (Intel Xeon).", "HSE06 single point of a reference in our DFT code, 2 runs (1 to 2 atoms): 11 to 19 s each on 8 vCPUs (AMD EPYC).", "r²SCAN single point, with a search for lower states, in our DFT code, 2 runs (48 atoms): 50 to 126 s each on 8 vCPUs (AMD EPYC, Intel Xeon).", "r²SCAN single point of a reference in our DFT code, 2 runs (1 to 2 atoms): 3 to 4 s each on 8 vCPUs (AMD EPYC)."]}